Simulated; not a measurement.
{"formula": "Zr5Si2Bi", "space_group": "I4/mcm", "property": "plasma frequency and Fermi velocity", "method": {"name": "r²SCAN", "program": "The DFT code and BoltzTraP2 26.3.1", "known_error": "In our tests on 28 metals, its plasma frequencies missed the measured ones by 13% in the median and were mostly too high, most of all in the magnets Fe and FeSn, at 1.7 and 2.6 times the measured."}, "notes": ["BoltzTraP2 interpolated the bands from 452 irreducible k-points. The sums over the Fermi surface are at 300 K, without spin–orbit coupling. The plasma frequency is Drude's, unscreened. All electrons are taken to have one mean free path λ, which isn't calculated. Correlations that make electrons heavier are left out."], "values": {"plasma_frequency_eV": 2.42, "rms_fermi_velocity_1e5_m_per_s": 2.39, "resistivity_times_mean_free_path_1e-16_ohm_m2": 22.0, "lowest_plasma_frequency_eV": 2.3, "highest_plasma_frequency_eV": 2.64, "resistivity_times_mean_free_path_along_best_axis_1e-16_ohm_m2": 17.4, "resistivity_times_mean_free_path_along_worst_axis_1e-16_ohm_m2": 25.4}, "structure": {"cell": {"a": 7.107, "c": 13.085}, "sites": [["Zr", "4c", 0, 0, 0], ["Zr", "16l", 0.1653, 0.6653, 0.1377], ["Si", "8h", 0.3714, 0.8714, 0], ["Bi", "4a", 0, 0, 0.25]], "relaxed_in": "r²SCAN", "starting_structure": "a calculated one from the Alexandria database"}, "ground_state": {"method": "r²SCAN", "program": "dft", "energy_above_hull_meV_per_atom": 0, "magnetic_order": "none"}, "notes_on_the_results": {"notes": ["The plasma frequency is 2.30 eV in the ab plane and 2.64 along c, with a root mean square of 2.42. On their own k-mesh, these sums have 0.81 states per eV and atom at the Fermi level.", "The resistivity times λ is 25.4 × 10⁻¹⁶ Ω m² in the ab plane and 17.4 along c, with a harmonic mean of 22.0."]}, "run_times": {"this_property": ["r²SCAN single point with band energies, 7 runs (16 atoms, 147 k-points): from 9 s (bands at 30 k-points) to 49 s (bands at 320 k-points) on 16 vCPUs (AMD EPYC), summing to 3.6 min.", "BoltzTraP2, band interpolation and Boltzmann transport, 4 runs (16 atoms, 10 bands): from 5 s (30 irreducible k-points) to 5 s (452 irreducible k-points) on 4 vCPUs (AMD EPYC), summing to 20 s.", "Together these used 59 vCPU-minutes."]}}